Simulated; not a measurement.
{"material": "amorphous SiO₂/largely crystalline HfO₂ with an oxide layer of Dy, at 10.9×10¹⁴ cations/cm²", "family": "thinner and thicker dipole layers between amorphous silica and largely crystalline hafnia", "design": {"dopant": "Dy", "codopant": null, "share": 50, "cations": 12}, "added_cations_1e14_per_cm2": {"Dy": 10.88}, "method": "Learned potentials made this structure. NEP89 quenched the two films, and PET-MAD relaxed them, and then, with every mass set to 25 u, melted the middle of the stack at 5000 K, held it at 3200 K for 4.5 ps, cooled it to 1400 K in 9 ps and then to 100 K, and relaxed it. r²SCAN in our DFT code at 500 eV (PAW, Γ point, dipole correction) then relaxed it for up to 12 steps, towards 0.12 eV/Å. Atoms tagged 0 stayed where the potentials put them, and those tagged 2 moved as one body. The undoped stacks' and crystalline oxides' values were calculated beforehand in our DFT code, with the same PAW files. A threshold shift is the vacuum step of a blank, which is the same stack with a layer of HfO₂, less this stack's. The learned potential is poor for open 4f shells, so it melted Y in place of Dy, and only the DFT relaxation tells the two apart. There Dy is trivalent, with its 4f electrons held in the core, so their levels are left out of the gap. The blank's layer has as many cations as this one. What HSE06 adds to the blank is taken from a blank with eight. No cell was tested for whether bonds still join the silica to the hafnia.", "check_against_measurements": "At this dose the method failed its check. With La, Al and Y, mean shifts from the blank were 0.37 V off, where predicting no shift gives 0.29, though the three came out in the measured order. From the stack with no layer, which wasn't the check's zero, they were 0.20 V off. The measured values were interpolated or scaled from other doses, and the other elements and quantities are unchecked at this one. Measured with Dy alone, in other stacks: about −0.25 V from a 1 nm cap, of which an unknown share reached the interface (Van Elshocht et al., Journal of Vacuum Science and Technology B 27, 209, 2009).", "limits": "There is no silicon channel, gate metal or fixed charge, and the layer was put at the interface by hand. The potentials have no explicit long-range electrostatics. PET-MAD's energies favour large dipoles more than r²SCAN's do, so it probably exaggerates differences between layers. The slab's free faces can set its gap. The melt's height is fixed by an assumed volume for each oxide, which the added thickness mostly repeats.", "note": "This is one small glass. Its step scatters from glass to glass by 0.6 to 1.2 V, depending on the layer, so only the mean of many is a prediction. A state's shares are as our DFT code divides it among the atoms, and another division would give other shares.", "caution": "Some of these results are doubtful; see the notes after them.", "zero_of_the_shifts": "The blank only adds HfO₂ to HfO₂, which should shift nothing, yet its vacuum step lies 0.41 ± 0.05 V from that of the stack with no layer, for an unknown cause. So the zero of these shifts is unsure by about that much, and those from the blank were mostly more negative than the measured ones.", "threshold_shift_of_all_cells_V": {"mean": -0.648, "standard_error": 0.07, "cells": 127, "mean_from_the_stack_with_no_layer": -0.243}, "r2SCAN": {"vacuum_step_hafnia_less_silica_eV": -0.508, "slab_gap_eV": 3.895, "highest_filled_state_shares": {"Si": 0.0, "O": 0.95, "Hf": 0.03, "Dy": 0.02}, "lowest_empty_state_shares": {"Si": 0.05, "O": 0.61, "Hf": 0.11, "Dy": 0.23}, "threshold_shift_V": -1.405, "largest_force_left_eV_per_angstrom": 0.102, "dopants": {"Dy": {"effective_coordination_number": 4.84, "oxygen_bond_angstrom": 2.255, "share_of_its_oxygens_on_Si": 0.28, "share_of_its_oxygens_on_Hf": 0.69}}, "Si_O_Si_bridges": 45, "oxygens_on_one_Si": 7, "O_O_bonds": 0}, "structure_from_the_learned_potentials": {"cell_angstrom": [10.5, 10.5, 31.0], "elements": "Si O Si O O O O O O Si O O O O Si Si O Si O Si O O O O Si O Si Si O O Si O O Si Si Si O O O Si O Si O O O Si Si Si Si O O O O O O O O O O O Si Si O O Si O O Si O O O O O O O Hf Hf O O Hf O O O Hf O O Hf O Hf O O Hf O Hf O O Hf Hf O O Hf O O Hf O O O O Hf Hf Hf O O O O O Hf O Hf O O O O O O O O Hf Hf O O O Hf Hf Hf O O O O O O Hf Hf O O O Dy O O Dy Dy O Dy O Dy Dy O O O Dy Dy O O O Dy Dy O Dy O O Dy O O O", "tags": "000101000011010100011110011110011111011001010010000110010001110111100011112121111121212121212111112212112121222211122122222112111221221212221222111111111111111111111111111111", "positions_angstrom": [[9.522, 5.212, 6.624], [1.116, 10.161, 7.835], [8.882, 2.516, 6.618], [2.37, 9.15, 11.984], [2.77, 6.05, 5.792], [8.337, 3.143, 12.404], [8.828, 3.955, 5.841], [6.67, 3.954, 9.19], [2.35, 8.626, 5.91], [1.227, 9.735, 6.245], [6.683, 5.695, 13.391], [0.315, 3.55, 11.883], [7.623, 1.512, 6.351], [4.142, 8.317, 10.224], [9.323, 7.994, 6.564], [3.413, 4.45, 9.354], [2.025, 3.406, 5.53], [4.542, 7.228, 9.075], [2.175, 1.933, 7.58], [2.694, 9.081, 10.392], [8.833, 1.453, 10.759], [0.959, 1.911, 9.802], [2.26, 2.0, 12.158], [5.944, 7.46, 8.256], [6.15, 8.318, 6.876], [4.896, 2.763, 17.262], [8.883, 1.32, 12.439], [10.38, 8.322, 9.562], [2.729, 0.045, 9.68], [8.635, 5.38, 7.992], [1.447, 2.0, 6.123], [9.721, 1.633, 13.823], [5.96, 1.994, 11.128], [9.507, 8.544, 12.398], [9.374, 4.208, 11.814], [1.532, 2.848, 11.037], [1.71, 0.561, 5.402], [4.262, 3.111, 9.607], [8.203, 7.864, 13.138], [3.375, 7.465, 6.36], [9.518, 6.581, 5.782], [6.271, 0.479, 11.825], [7.717, 8.217, 6.456], [4.347, 5.744, 9.7], [3.365, 7.484, 7.986], [2.111, 4.739, 6.506], [1.9, 8.504, 13.394], [8.258, 4.146, 8.967], [6.875, 0.624, 7.517], [3.033, 4.495, 7.801], [9.944, 7.774, 8.07], [7.119, 6.715, 17.17], [6.351, 7.229, 19.901], [5.924, 9.937, 6.969], [8.842, 2.826, 8.216], [1.474, 8.178, 9.772], [4.935, 7.755, 5.905], [0.576, 4.932, 7.004], [10.242, 9.147, 5.876], [9.674, 7.746, 10.955], [8.498, 0.082, 9.935], [5.77, 2.645, 9.618], [5.98, 1.523, 8.509], [9.927, 9.858, 9.782], [8.157, 6.297, 13.621], [8.961, 4.605, 10.33], [8.751, 1.914, 17.238], [1.67, 0.915, 8.733], [10.326, 1.927, 6.246], [8.086, 10.448, 8.362], [2.183, 4.212, 10.364], [2.569, 7.074, 13.744], [0.856, 1.13, 16.462], [1.804, 3.84, 14.953], [1.414, 4.67, 25.593], [8.234, 1.31, 15.392], [8.419, 6.115, 24.063], [8.672, 6.365, 21.879], [6.68, 1.2, 19.712], [3.186, 0.146, 21.216], [5.081, 3.415, 20.796], [0.1, 3.67, 21.434], [6.662, 2.279, 23.587], [10.269, 1.823, 21.415], [1.408, 2.226, 25.53], [0.938, 7.047, 16.476], [3.163, 3.522, 25.17], [1.311, 6.395, 21.898], [6.664, 3.529, 25.174], [3.92, 5.687, 16.38], [4.917, 9.92, 25.59], [0.241, 2.627, 17.692], [10.161, 7.522, 23.572], [3.061, 7.289, 21.279], [6.972, 9.117, 18.135], [5.175, 8.234, 15.502], [8.183, 7.527, 18.881], [6.546, 2.109, 21.39], [6.667, 10.249, 23.776], [8.42, 9.927, 25.588], [6.16, 5.193, 20.509], [3.167, 4.993, 23.778], [7.948, 5.359, 19.106], [10.324, 7.86, 21.456], [10.164, 10.248, 23.766], [4.902, 6.272, 21.855], [3.162, 2.272, 23.582], [7.658, 3.844, 21.124], [4.917, 0.863, 24.068], [10.167, 8.776, 25.156], [1.415, 0.86, 24.055], [10.156, 2.276, 23.576], [10.166, 6.806, 19.72], [3.317, 1.278, 19.659], [1.451, 0.923, 21.955], [8.415, 2.234, 25.539], [4.917, 6.111, 24.066], [9.078, 9.932, 15.435], [3.169, 8.774, 25.16], [6.677, 7.527, 23.581], [3.171, 7.52, 23.577], [3.169, 10.245, 23.769], [4.911, 4.672, 25.598], [6.541, 0.279, 15.559], [9.381, 5.495, 12.825], [1.417, 7.479, 25.525], [10.24, 1.483, 19.411], [9.386, 4.922, 20.555], [4.074, 3.026, 18.954], [8.427, 7.483, 25.538], [6.666, 5.0, 23.784], [9.495, 8.824, 17.912], [8.415, 0.867, 24.061], [1.416, 6.106, 24.059], [3.615, 3.591, 15.892], [4.91, 2.229, 25.543], [10.486, 4.286, 18.94], [4.922, 7.48, 25.536], [8.416, 4.677, 25.594], [10.166, 4.994, 23.774], [8.561, 8.85, 20.631], [6.672, 8.777, 25.166], [10.163, 3.523, 25.166], [1.418, 9.92, 25.58], [8.702, 6.216, 15.135], [4.576, 4.233, 14.235], [6.408, 8.582, 21.574], [9.372, 10.136, 12.344], [8.414, 1.102, 21.903], [8.345, 0.239, 18.872], [1.521, 1.754, 14.22], [4.278, 8.925, 21.072], [4.54, 10.326, 14.745], [7.375, 3.2, 15.18], [6.331, 3.433, 13.363], [1.35, 5.849, 18.26], [5.09, 4.984, 18.865], [1.624, 8.877, 21.166], [4.983, 0.798, 21.986], [4.952, 6.933, 17.902], [4.527, 6.415, 14.428], [7.322, 1.031, 13.01], [0.279, 8.136, 13.375], [10.118, 4.213, 16.435], [0.402, 9.353, 16.345], [8.018, 4.645, 16.791], [5.078, 10.347, 12.633], [0.508, 5.634, 14.909], [7.109, 10.087, 10.733], [3.028, 6.829, 19.329], [7.339, 8.685, 16.029], [3.557, 1.71, 15.045], [2.137, 9.654, 14.539], [2.383, 3.631, 17.891]]}, "structure_after_r2SCAN": {"cell_angstrom": [10.5, 10.5, 31.0], "elements": "Si O Si O O O O O O Si O O O O Si Si O Si O Si O O O O Si O Si Si O O Si O O Si Si Si O O O Si O Si O O O Si Si Si Si O O O O O O O O O O O Si Si O O Si O O Si O O O O O O O Hf Hf O O Hf O O O Hf O O Hf O Hf O O Hf O Hf O O Hf Hf O O Hf O O Hf O O O O Hf Hf Hf O O O O O Hf O Hf O O O O O O O O Hf Hf O O O Hf Hf Hf O O O O O O Hf Hf O O O Dy O O Dy Dy O Dy O Dy Dy O O O Dy Dy O O O Dy Dy O Dy O O Dy O O O", "tags": "000101000011010100011110011110011111011001010010000110010001110111100011112121111121212121212111112212112121222211122122222112111221221212221222111111111111111111111111111111", "positions_angstrom": [[9.522, 5.212, 6.624], [1.116, 10.161, 7.835], [8.882, 2.516, 6.618], [2.345, 9.174, 11.931], [2.77, 6.05, 5.792], [8.391, 3.085, 12.37], [8.828, 3.955, 5.841], [6.67, 3.954, 9.19], [2.35, 8.626, 5.91], [1.227, 9.735, 6.245], [6.736, 5.583, 13.309], [0.375, 3.503, 11.895], [7.623, 1.512, 6.351], [4.158, 8.334, 10.204], [9.323, 7.994, 6.564], [3.423, 4.454, 9.351], [2.025, 3.406, 5.53], [4.542, 7.228, 9.075], [2.175, 1.933, 7.58], [2.706, 9.089, 10.358], [8.858, 1.424, 10.713], [0.968, 1.912, 9.798], [2.401, 2.005, 12.075], [5.944, 7.46, 8.256], [6.15, 8.318, 6.876], [4.992, 2.645, 17.118], [8.918, 1.272, 12.38], [10.41, 8.307, 9.552], [2.755, 0.051, 9.644], [8.635, 5.38, 7.992], [1.447, 2.0, 6.123], [9.792, 1.544, 13.731], [5.981, 1.954, 11.11], [9.532, 8.492, 12.38], [9.428, 4.144, 11.786], [1.592, 2.842, 11.017], [1.71, 0.561, 5.402], [4.272, 3.117, 9.606], [8.23, 7.785, 13.091], [3.375, 7.465, 6.36], [9.518, 6.581, 5.782], [6.288, 0.425, 11.794], [7.717, 8.217, 6.456], [4.354, 5.748, 9.704], [3.365, 7.484, 7.986], [2.111, 4.739, 6.506], [1.959, 8.408, 13.308], [8.258, 4.146, 8.967], [6.875, 0.624, 7.517], [3.033, 4.495, 7.801], [9.944, 7.774, 8.07], [7.15, 6.517, 17.043], [6.462, 7.041, 19.778], [5.924, 9.937, 6.969], [8.842, 2.826, 8.216], [1.507, 8.17, 9.724], [4.935, 7.755, 5.905], [0.576, 4.932, 7.004], [10.242, 9.147, 5.876], [9.724, 7.71, 10.93], [8.518, 0.04, 9.926], [5.776, 2.638, 9.62], [5.98, 1.523, 8.509], [9.956, 9.841, 9.745], [8.19, 6.214, 13.561], [9.014, 4.56, 10.308], [8.805, 1.714, 17.109], [1.67, 0.915, 8.733], [10.326, 1.927, 6.246], [8.086, 10.448, 8.362], [2.182, 4.232, 10.342], [2.633, 6.967, 13.525], [0.91, 0.919, 16.264], [1.882, 3.672, 14.831], [1.527, 4.468, 25.323], [8.261, 1.157, 15.271], [8.532, 5.913, 23.793], [8.793, 6.165, 21.624], [6.757, 1.029, 19.439], [3.308, -0.075, 20.979], [5.214, 3.213, 20.617], [0.302, 3.458, 21.099], [6.775, 2.078, 23.317], [10.4, 1.624, 21.168], [1.521, 2.025, 25.261], [0.983, 6.828, 16.265], [3.276, 3.321, 24.9], [1.415, 6.184, 21.633], [6.777, 3.328, 24.904], [3.895, 5.573, 16.283], [5.03, 9.719, 25.32], [0.282, 2.406, 17.486], [10.274, 7.32, 23.302], [3.173, 7.08, 21.046], [6.988, 8.909, 18.05], [5.232, 8.072, 15.476], [8.246, 7.302, 18.714], [6.682, 1.902, 21.136], [6.78, 10.048, 23.507], [8.533, 9.725, 25.318], [6.276, 5.004, 20.335], [3.28, 4.792, 23.508], [8.016, 5.163, 18.94], [10.45, 7.664, 21.207], [10.277, 10.047, 23.496], [4.948, 6.029, 21.622], [3.275, 2.07, 23.312], [7.815, 3.62, 20.91], [5.03, 0.662, 23.798], [10.28, 8.574, 24.886], [1.528, 0.659, 23.785], [10.269, 2.074, 23.306], [10.276, 6.609, 19.47], [3.443, 1.066, 19.435], [1.565, 0.718, 21.69], [8.528, 2.032, 25.269], [5.03, 5.91, 23.796], [9.112, 9.791, 15.227], [3.282, 8.573, 24.89], [6.79, 7.326, 23.311], [3.284, 7.319, 23.307], [3.282, 10.044, 23.499], [5.024, 4.471, 25.328], [6.602, 0.105, 15.506], [9.44, 5.45, 12.763], [1.53, 7.277, 25.255], [10.364, 1.248, 19.182], [9.51, 4.713, 20.332], [4.173, 2.859, 18.809], [8.54, 7.282, 25.268], [6.779, 4.798, 23.514], [9.449, 8.588, 17.602], [8.528, 0.666, 23.791], [1.529, 5.905, 23.789], [3.675, 3.467, 15.79], [5.023, 2.028, 25.274], [10.458, 4.114, 18.611], [5.035, 7.278, 25.266], [8.529, 4.476, 25.325], [10.279, 4.792, 23.504], [8.691, 8.68, 20.4], [6.785, 8.575, 24.896], [10.276, 3.322, 24.896], [1.531, 9.719, 25.31], [8.739, 6.116, 15.066], [4.618, 4.153, 14.149], [6.521, 8.521, 21.347], [9.364, 10.074, 12.253], [8.528, 0.869, 21.618], [8.438, 0.008, 18.732], [1.615, 1.622, 14.112], [4.39, 8.707, 20.786], [4.612, 10.182, 14.728], [7.373, 3.046, 15.094], [6.347, 3.334, 13.288], [1.476, 5.64, 18.014], [5.174, 4.834, 18.716], [1.734, 8.678, 20.934], [5.143, 0.535, 21.717], [5.023, 6.818, 17.772], [4.538, 6.316, 14.349], [7.357, 0.976, 12.961], [0.317, 8.122, 13.357], [10.13, 3.951, 16.128], [0.43, 9.152, 16.106], [8.094, 4.462, 16.678], [5.108, 10.281, 12.604], [0.521, 5.402, 14.735], [7.122, 10.044, 10.698], [3.093, 6.67, 19.097], [7.428, 8.516, 15.954], [3.637, 1.579, 14.946], [2.258, 9.488, 14.492], [2.458, 3.451, 17.746]]}, "notes_on_the_results": {"known_limit": "Where our DFT code holds a lanthanide's 4f shell in the core, it uses pslibrary's PAW files with an added f projector. That projector was set by agreement with VASP, so a repeat in VASP isn't wholly independent. "}, "run_times": ["melt and quench of 2 cells with the learned potential PET-MAD, 64 runs (174 atoms): 2,479 to 5,408 s each on 4 vCPUs (AMD EPYC, Intel Xeon).", "r²SCAN relaxation in our DFT code, 127 runs (174 atoms): 151 to 1,354 s each on 16 vCPUs (AMD EPYC, Intel Xeon).", "HSE06 single point in our DFT code, 4 runs (174 atoms): 646 to 1,273 s each on 16 vCPUs (AMD EPYC, Intel Xeon)."]}